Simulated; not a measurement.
{"formula": "MnPd6Sn", "space_group": "P4/mmm", "property": "orbital make-up of the electronic states", "method": {"name": "r²SCAN, with Löwdin's projections of the states", "program": "our DFT code", "known_error": "In our tests on 61 crystals, our DFT code and VASP agreed within 0.05 eV on a centre and 1 point on a share nine times in ten, but another choice of orbitals often changes a share by 10 to 60% of itself, and typically moves a centre by 0.1 eV, or by 0.3 for an early metal's d and 0.7 for a metal's p."}, "notes": ["Our DFT code projects the states on free atoms' orbitals, made orthogonal by Löwdin's method, and our own script averages over energy, so counts and shares are approximate.", "A shell's centre is the mean energy of the middle 80% of its filled states, over all its element's atoms, and its marks are the means around their 10% and 90% points. Its count includes its share of the bonds, so a formally empty shell has one too.", "Energies are from the Fermi level, and states are counted down to −12 eV, or −17 for Sn 5s and Sn 5p. A shell may have gaps between its marks, so its centre is a mean and needn't be a level. Weight in a distant band can pull a mark far out, and the centre too.", "Densities of states are of both spins, and are converged to about 5%, except beside narrow peaks and in dips. Those at the Fermi level are averaged over about 0.1 eV, so beside a steep edge they take in its tail.", "The rest of the states lies in shells that aren't named, such as most elements' outer s, or in no orbital, as between the atoms. Most metals' empty p shells aren't projected on, so their neighbours' counts and shares take in part of that weight.", "These states are calculated without spin–orbit coupling, which would split Sn 5p.", "The remaining notes are on the crystal's structure and ground state.", "r²SCAN can give a metal moments that are too large, or that the real one lacks, and can choose the wrong order."], "structure": {"cell": {"a": 3.976, "c": 7.812}, "sites": [["Mn", "1a", 0, 0, 0], ["Pd", "1c", 0.5, 0.5, 0], ["Pd", "1d", 0.5, 0.5, 0.5], ["Pd", "4i", 0, 0.5, 0.2451], ["Sn", "1b", 0, 0, 0.5]], "relaxed_in": "r²SCAN", "starting_structure": "a calculated one from the Alexandria database"}, "values": {"filled_shells": {"Mn 3d": {"electrons_per_atom": 5.4, "centre_eV": -2.91, "lower_mark_eV": -4.6, "upper_mark_eV": -1.1}, "Pd 4d": {"electrons_per_atom": 9.4, "centre_eV": -2.67, "lower_mark_eV": -4.6, "upper_mark_eV": -0.8}, "Sn 5s": {"electrons_per_atom": 1.4, "centre_eV": -7.7, "lower_mark_eV": -9.6, "upper_mark_eV": -0.9}, "Sn 5p": {"electrons_per_atom": 2.4, "centre_eV": -4.27, "lower_mark_eV": -5.9, "upper_mark_eV": -1.4}}, "states_at_the_fermi_level_per_eV_per_atom": 0.63, "mean_states_per_eV_per_atom_in_ranges_from_the_fermi_level": {"−1.5 to 0 eV": 1.31, "−0.3 to 0 eV": 0.89, "0 to 0.3 eV": 0.44, "0 to 1.5 eV": 0.29}, "shares_at_the_fermi_level_percent": {"Pd 4d": 75, "Sn 5p": 4, "Mn 3d": 4, "Sn 5s": 2, "the rest": 15}, "states_at_the_fermi_level_per_eV_per_atom_of_its_element": {"Mn 3d": 0.19, "Pd 4d": 0.62, "Sn 5s": 0.12, "Sn 5p": 0.21}}, "ground_state": {"method": "r²SCAN", "program": "our DFT code", "energy_above_hull_meV_per_atom": 13, "magnetic_order": "ferromagnetic"}, "notes_on_the_results": {"notes": ["Within 1.5 eV of the Fermi level the density of states, per eV and atom and averaged over about 0.1 eV, is highest (2.02) at the lower end of that range. Within 1.5 eV of the Fermi level it is lowest (0.19) at +0.95 eV."]}, "run_times": {"this_property": ["Our DFT code, r²SCAN single point with density of states (8 atoms, 405 k-points, 2,601-point k-mesh for the density of states, spin-polarised): 30 s on 16 vCPUs (AMD EPYC)."]}}